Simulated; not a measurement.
{"formula": "MnO(SO4)", "space_group": "C2/c", "property": "effective masses", "method": {"name": "r²SCAN+U without spin–orbit coupling or phonons, as the bare bands' conductivity masses, averaged over each edge's carriers at 300 K", "program": "The DFT code and BoltzTraP2 26.3.1"}, "notes": ["A carrier's mass is the harmonic mean over directions.", "The distance to the next band is the least at one k-point, among the states within 0.1 eV of the edge.", "The moments are held in their order, which a real crystal may have lost at 300 K. Another order, even of nearly the same energy, can halve or double a heavy mass.", "Values are capped at 50 mₑ. A heavier mass is only rough, and the interpolation's noise can make it far too light.", "These masses can depend strongly on the U, and with the same U two codes differed by a quarter in one of our tests. Real carriers in such a crystal may hop as small polarons, which are left out.", "The remaining notes are on the crystal's structure and ground state.", "In our tests on oxides, the gap in r²SCAN with a U missed measured ones by 0.5 eV on average, and was about as often too wide as too narrow.", "r²SCAN+U can choose the wrong magnetic order, or give one to a crystal that really has none."], "caution": "Some of these results are doubtful; see the notes after them.", "structure": {"cell": {"a": 6.458, "b": 7.875, "c": 6.728, "beta": 115.14}, "sites": [["Mn", "4a", 0, 0, 0], ["S", "4e", 0, 0.3281, 0.25], ["O", "4e", 0, 0.9254, 0.25], ["O", "8f", 0.0991, 0.2229, 0.1295], ["O", "8f", 0.1797, 0.4382, 0.4079]], "relaxed_in": "r²SCAN+U (U = 1.7 eV on Mn)", "starting_structure": "a calculated one from the Alexandria database"}, "values": {"electron_mass_mₑ": 15, "electron_masses_by_direction_mₑ": {"along b": 8.9, "at 12° from [101]": 15, "at 9° from [10−1]": "over 50"}, "electron_density_of_states_mass_mₑ": 16, "effective_density_of_conduction_states_at_300_K_per_cm3": 1.6e+21, "distance_to_the_next_conduction_band_of_its_spin_eV": 0.0, "hole_mass_mₑ": 2.1, "hole_masses_by_direction_mₑ": {"along c": 0.72, "along b": 31, "normal to the bc plane": 43}, "hole_density_of_states_mass_mₑ": 10, "effective_density_of_valence_states_at_300_K_per_cm3": 8.2e+20, "distance_to_the_next_valence_band_of_its_spin_eV": 0.0}, "ground_state": {"method": "r²SCAN+U", "program": "dft", "energy_above_hull_meV_per_atom": 105, "magnetic_order": "antiferromagnetic"}, "notes_on_the_results": {"notes": ["Electrons: 8.95 mₑ along b, 15.4 at 12° from [101] and 57 at 9° from [10−1], with a harmonic mean of 15.4. Their density-of-states mass, with all bands and valleys, is 15.9 mₑ. At the edge's own wavevector, the next band of its spin lies 0.07 eV higher. Among the states within 0.1 eV of the edge, that vertical distance falls to zero.", "Two bands of one spin meet at the valence top.", "The gap of these bands, 1.00 eV, is well under HSE06's, 2.16, but HSE06 can overstate the gaps of such compounds, so either may be the nearer.", "The magnetic cell is twice as large as the crystal's primitive cell. That folds the bands, so the next band can be the same one, brought from another wavevector.", "A check of the slopes at some points suggests that the interpolation makes the electrons about 8% too light.", "The remaining notes are on the crystal's structure and ground state.", "Another structure of this formula, one from the Materials Project in space group P-1, lies 10 meV per atom below the crystal."], "on_the_method": {"known_error": "We have no test on magnets or on bands as narrow as its electrons', whose masses depend strongly on the functional and the U, and whose real carriers often hop as small polarons."}}, "run_times": {"this_property": ["r²SCAN+U single point with band energies, 5 runs (28 atoms, 144 k-points, spin-polarised): from 33 s (bands at 64 k-points) to 66 s (bands at 320 k-points) on 16 vCPUs (AMD EPYC), summing to 4.4 min.", "BoltzTraP2, band interpolation and Boltzmann transport (28 atoms, 12 bands, 582 irreducible k-points): 10 s on 4 vCPUs (Intel Xeon).", "Together these used 71 vCPU-minutes."]}}